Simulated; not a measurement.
{"formula": "Ta3VO8", "space_group": "Cm", "property": "surface energy and work function", "of": {"face": "(0 1 0)", "terminations": ["half a plane of Ta3VO8, with Ta3VO8 at 2.01 Å beneath it as cut", "half a plane of Ta3VO8, with Ta3VO8 at 2.01 Å beneath it as cut"]}, "method": {"name": "r²SCAN on a slab", "program": "dft", "known_error": "In our r²SCAN tests on four faces of Fe and Ni, work functions were 0.25 to 1.0 eV too low, and Fe's mean surface energy matched measurement; other magnets' are untested."}, "notes": ["The slab was started in the crystal's magnetic order, and no other was tried at the face.", "The surface stress is rough: in our test on one face of a metal, it went from 0.8 to 1.9 N/m with the mesh and the thickness.", "The moments are sizes, for each element's outermost atoms, however deep those lie. Each is within a sphere whose radius is about 0.4 of its atom's shortest bond, so a change in that bond at the face changes the value by that alone.", "The cut leaves half of one plane on each side, and a face that ends in a whole plane can have very different values.", "The cut breaks 7.7 Ta–O (2.02 to 2.03 Å) and 2.6 V–O (2.06 Å) bonds per nm², for the two new faces together.", "The slab's two sides end in the same planes, but their atoms may lie differently, so its energy and stress are their means, and any pair of numbers has one for each.", "The slab's atoms weren't shaken in DFT, so any distortion that orders the orbitals at the face may have been missed. In our tests with a U on six faces whose ions have a choice of orbitals, shaking lowered two surface energies, by 12 and 23%.", "The slab is bare and stoichiometric. A learned potential (PET-OMat) chose its cut and starting positions, from which r²SCAN relaxed it, with its middle held. A reconstruction may have been missed, and no other thickness was tried.", "The values leave out spin–orbit coupling.", "The remaining notes are on the crystal's structure and ground state.", "Without a U, r²SCAN can turn an insulating oxide or halide with moments into a metal.", "r²SCAN can give a metal moments that are too large, or that the real one lacks, and can choose the wrong order."], "caution": "Some of these results are doubtful; see the notes after them.", "values": {"mean_surface_energy_J_per_m2": 1.05, "work_function_eV": [3.65, 3.75], "mean_tensile_surface_stress_averaged_over_directions_N_per_m": 0.6, "outer_atoms_move_out_from_slab_middle_A": [{"V": 0.04, "O": {"least": -0.12, "greatest": 0.5}, "Ta": -0.07}, {"V": 0.04, "O": {"least": -0.11, "greatest": 0.53}, "Ta": {"least": -0.11, "greatest": 0.05}}], "moment_within_spheres_of_topmost_atoms_μB": [{"V": 2.01}, {"V": 1.97}], "their_moment_within_spheres_in_the_crystal_μB": [{"V": 1.86}, {"V": 1.86}]}, "structure": {"cell": {"a": 12.297, "b": 4.014, "c": 6.646, "beta": 106.86}, "sites": [["Ta", "2a", 0, 0, 0], ["Ta", "2a", 0.1093, 0, 0.5957], ["Ta", "2a", 0.3206, 0, 0.0241], ["V", "2a", 0.4201, 0, 0.611], ["O", "2a", 0.0669, 0, 0.2932], ["O", "2a", 0.1514, 0, 0.9377], ["O", "2a", 0.2681, 0, 0.675], ["O", "2a", 0.3587, 0, 0.3055], ["O", "2a", 0.484, 0, 0.9621], ["O", "2a", 0.5902, 0, 0.6019], ["O", "2a", 0.8284, 0, 0.9875], ["O", "2a", 0.9554, 0, 0.6656]], "relaxed_in": "r²SCAN", "starting_structure": "a calculated one from the Alexandria database", "slab": {"atoms": 144, "thickness_A": 12.0, "surface_cell": {"a": 6.65, "b": 23.54, "gamma": 91.2}}}, "ground_state": {"method": "r²SCAN", "program": "dft", "energy_above_hull_meV_per_atom": 92, "magnetic_order": "antiferromagnetic"}, "notes_on_the_results": {"notes": ["Relaxed in a learned potential, the crystal itself gains a little by distorting, which may have lowered this surface energy by up to 0.07 J/m².", "In r²SCAN+U (U = 1 eV on V) the crystal is a metal. Here it's relaxed and cut without the U, which our slabs keep only for closed shells, or for magnets with a clear gap. The slab's d or f electrons may still have settled in other orbitals than the crystal's, which isn't checked directly.", "Another cut of this face gives 0.98 J/m², as the mean of its two sides."]}, "run_times": {"this_property": ["The learned potential PET-OMat, first guess at the structure, which DFT may not use (24 atoms): 13 s on 4 vCPUs (AMD EPYC).", "The learned potential PET-OMat, screening and relaxations of candidate slabs, 6 runs: from 8 s (at most 96 atoms) to 8.4 min (at most 96 atoms, 12 faces) on 16 vCPUs (AMD EPYC), summing to 21 min.", "r²SCAN relaxation in a fixed cell, 2 runs (48 atoms, spin-polarised, cell with vacuum, 8 steps): 4.3 min (30 k-points) and 5.5 min (25 k-points) on 16 vCPUs (AMD EPYC).", "r²SCAN relaxation in a fixed cell, 2 runs (144 atoms, 12 k-points, spin-polarised, cell with vacuum): 12 min (9 steps) and 21 min (12 steps) on 32 vCPUs (AMD EPYC).", "r²SCAN single point, 5 runs (spin-polarised): from 2.5 min (24 atoms, 693 k-points) to 10 min (48 atoms, 49 k-points, cell with vacuum) on 16 vCPUs (AMD EPYC), summing to 24 min.", "r²SCAN single point, 2 runs (144 atoms, 27 k-points, spin-polarised, cell with vacuum): 16 to 19 min each on 32 vCPUs (AMD EPYC).", "r²SCAN single point with band energies (144 atoms, 27 k-points, bands at 11 k-points, spin-polarised, cell with vacuum): 23 min on 32 vCPUs (Intel Xeon).", "Together these used 64 vCPU-hours.", "These runs were for 4 cuts of its faces together."]}}